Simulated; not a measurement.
{"material": "MoSeS on WTeS", "family": "stacked monolayers of transition-metal dichalcogenides", "design": {"first": "WTeS", "second": "MoSeS"}, "what": "The band offsets of one monolayer on another. The barrier for an electron is the second sheet's conduction edge less the first's, and for a hole the first's valence edge less the second's. Where a sheet's two faces are of different elements, the one named last faces the other sheet. A polar sheet's free structure may be given either way up. No sheet's stability was tested. Structures are Cartesian, in Å.", "method": "Each free sheet is relaxed in r²SCAN+rVV10 within its structure type, after a rough relaxation in PBEsol. Its band edges against the vacuum are HSE06's, with r²SCAN's shift by spin–orbit coupling. A slightly strained common cell, relaxed in r²SCAN+rVV10, adds the dipole that joining makes. It stands for a twisted or incommensurate stack, on which the spacing and binding depend. The sheets' mixing of states and screening of each other are left out, as are excitons, and an alloy is one ordered cell. All is in VASP, without spin polarisation.", "check_against_measurements": {"summary": "Five measured barriers for electrons, all between dichalcogenides of Mo, W or Pt, were missed by 0.07 eV on average, and the difference between two that share a sheet by 0.13 eV, against 0.29 for predicting no change. Three are differences of excitons' energies that neglect their binding, so are probably too small (Baranowski 2017, Catanzaro 2023, Zhao 2024), one is converted from a valence offset (Li 2021, with Goryca 2019's gaps), and the only one from tunnelling spectra was missed by 0.26 eV (Zhang 2025). No polar sheet, no sheet of Zr, Hf or Pd, and no gap or binding energy was checked.", "properties": {"barrier for electrons": {"bar": "missed, with only five measured junctions and four independent changes, where it asks for six of each (their error in a change was 0.13 eV, against 0.29 for predicting none)", "least_change_taken_as_resolved": "0.3 eV"}}, "failed": {"barrier for holes": "an error in a change of 1.12 eV, against a bar of 0.35 and 1.07 for predicting no change, mostly through three doubtful measurements among nine"}}, "caution": "Some of these results are doubtful; see the notes after them.", "first": {"name": "WTeS", "formula": "WTeS", "structure_type": "trigonal prisms, like MoS₂", "edges_against_the_facing_vacuum_eV": {"r2SCAN": {"valence": -5.868, "conduction": -4.512}, "HSE06": {"valence": -6.12, "conduction": -4.383}, "HSE06_with_spin_orbit_shift": {"valence": -6.078, "conduction": -4.428}}, "edges_in_this_cell's_zone": ["0.06 Å⁻¹ from Γ", "K"], "gap_eV": 1.649, "least_direct_gap_eV": 1.746, "vacuum_rise_from_far_to_facing_side_eV": 1.481, "before_relaxing": {"symbols": ["S", "W", "Te"], "cell": [[3.1702, 0.0, 0.0], [-1.5851, 2.745474, 0.0], [0.0, 0.0, 17.635568]], "positions": [[0.0, 1.830316, 7.0], [0.0, 0.0, 8.583144], [0.0, 1.830316, 10.635568]]}, "relaxed": {"symbols": ["S", "W", "Te"], "cell": [[3.349885, 0.0, 0.0], [-1.674943, 2.901086, 0.0], [0.0, 0.0, 17.371237]], "positions": [[-0.0, 1.934057, 7.0], [-0.0, 0.0, 8.476005], [-0.0, 1.934057, 10.371237]]}}, "second": {"name": "MoSeS", "formula": "MoSeS", "structure_type": "trigonal prisms, like MoS₂", "edges_against_the_facing_vacuum_eV": {"r2SCAN": {"valence": -6.197, "conduction": -4.538}, "HSE06": {"valence": -6.444, "conduction": -4.41}, "HSE06_with_spin_orbit_shift": {"valence": -6.354, "conduction": -4.416}}, "edges_in_this_cell's_zone": ["K", "K"], "gap_eV": 1.938, "least_direct_gap_eV": 1.938, "vacuum_rise_from_far_to_facing_side_eV": 0.748, "before_relaxing": {"symbols": ["S", "Mo", "Se"], "cell": [[3.1571, 0.0, 0.0], [-1.57855, 2.734129, 0.0], [0.0, 0.0, 17.374148]], "positions": [[-0.0, 1.822753, 7.0], [0.0, 0.0, 8.576602], [-0.0, 1.822753, 10.374148]]}, "relaxed": {"symbols": ["S", "Mo", "Se"], "cell": [[3.239897, 0.0, 0.0], [-1.619949, 2.805833, 0.0], [0.0, 0.0, 17.215508]], "positions": [[-0.0, 1.870555, 7.0], [-0.0, 0.0, 8.522285], [-0.0, 1.870555, 10.215508]]}}, "alignment": "type I, with both carriers lowest in WTeS", "barriers_from_first_into_second_eV": {"electron": 0.036, "hole": 0.253}, "stack": {"principal_strains": [[-0.0163, -0.0163], [0.0171, 0.0171]], "spacing_A": 3.348, "rigid_binding_meV_per_A2": 17.66, "rise_of_second_sheet_by_the_dipole_eV": 0.023, "before_relaxing": {"symbols": ["S", "W", "Te", "S", "W", "Te", "S", "W", "Te", "S", "W", "Te", "S", "W", "Te", "S", "W", "Te", "S", "W", "Te", "S", "Mo", "Se", "S", "Mo", "Se", "S", "Mo", "Se", "S", "Mo", "Se", "S", "Mo", "Se", "S", "Mo", "Se", "S", "Mo", "Se"], "cell": [[8.718676, 0.0, 0.0], [-4.359338, 7.550596, 0.0], [0.0, 0.0, 23.988745]], "positions": [[3.736576, 0.719105, 10.371237], [5.604864, 1.078657, 8.895232], [3.736576, 0.719105, 7.0], [3.113814, 3.955074, 10.371237], [4.982101, 4.314626, 8.895232], [3.113814, 3.955074, 7.0], [0.622763, 1.797761, 10.371237], [2.491051, 2.157313, 8.895232], [0.622763, 1.797761, 7.0], [2.491051, 7.191044, 10.371237], [0.0, 0.0, 8.895232], [2.491051, 7.191044, 7.0], [1e-06, 5.033731, 10.371237], [1.868288, 5.393283, 8.895232], [1e-06, 5.033731, 7.0], [6.227627, 2.876418, 10.371237], [-0.622762, 3.23597, 8.895232], [6.227627, 2.876418, 7.0], [-3.113812, 6.112387, 10.371237], [-1.245525, 6.471939, 8.895232], [-3.113812, 6.112387, 7.0], [5.292101, 0.889105, 13.773237], [6.537626, 2.327313, 15.295522], [5.292101, 0.889105, 16.988745], [2.801051, 3.046418, 13.773237], [4.046576, 4.484626, 15.295522], [2.801051, 3.046418, 16.988745], [-2.18105, 7.361044, 13.773237], [3.423813, 1.248657, 15.295522], [-2.18105, 7.361044, 16.988745], [0.31, 5.203731, 13.773237], [1.555526, 6.641939, 15.295522], [0.31, 5.203731, 16.988745], [-0.312762, 1.967761, 13.773237], [0.932763, 3.40597, 15.295522], [-0.312762, 1.967761, 16.988745], [3.423814, 6.282387, 13.773237], [0.31, 0.17, 15.295522], [3.423814, 6.282387, 16.988745], [5.914864, 4.125074, 13.773237], [-1.558287, 5.563283, 15.295522], [5.914864, 4.125074, 16.988745]]}, "relaxed": {"symbols": ["S", "W", "Te", "S", "W", "Te", "S", "W", "Te", "S", "W", "Te", "S", "W", "Te", "S", "W", "Te", "S", "W", "Te", "S", "Mo", "Se", "S", "Mo", "Se", "S", "Mo", "Se", "S", "Mo", "Se", "S", "Mo", "Se", "S", "Mo", "Se", "S", "Mo", "Se"], "cell": [[8.718676, 0.0, 0.0], [-4.359338, 7.550596, 0.0], [0.0, 0.0, 23.941364]], "positions": [[3.736941, 0.719084, 10.416986], [5.604201, 1.078448, 8.918375], [3.73631, 0.719045, 7.000325], [3.114168, 3.958264, 10.412291], [4.983006, 4.31453, 8.919178], [3.113717, 3.955171, 7.000071], [0.626531, 1.798631, 10.412032], [2.491869, 2.157813, 8.9187], [0.6227, 1.797866, 7.000126], [2.487721, 7.19263, 10.415051], [-0.000121, -0.000441, 8.919444], [2.491072, 7.190819, 7.000329], [-0.002417, 5.032352, 10.406952], [1.868645, 5.393807, 8.918298], [9e-05, 5.033666, 7.0], [6.228219, 2.873631, 10.415685], [-0.623199, 3.234617, 8.918035], [6.227791, 2.876487, 7.000214], [-3.113526, 6.110792, 10.417155], [-1.246539, 6.472934, 8.918743], [-3.113797, 6.112349, 7.000564], [5.293187, 0.889564, 13.757733], [6.537016, 2.327823, 15.267488], [5.292258, 0.888881, 16.940764], [2.800235, 3.042095, 13.762125], [4.046442, 4.48438, 15.266291], [2.800786, 3.04671, 16.940809], [-2.17996, 7.363141, 13.759258], [3.424166, 1.247976, 15.267228], [-2.181263, 7.360875, 16.940685], [0.312504, 5.205705, 13.768923], [1.556629, 6.642568, 15.266746], [0.310012, 5.203706, 16.940944], [-0.318034, 1.968931, 13.763537], [0.93259, 3.405627, 15.267078], [-0.312566, 1.967789, 16.941364], [3.425565, 6.279719, 13.758831], [0.310074, 0.169917, 15.265409], [3.424016, 6.282432, 16.940069], [5.91472, 4.12651, 13.760555], [-1.55857, 5.563745, 15.266548], [5.914924, 4.125068, 16.940713]]}}, "notes_on_the_results": {"warnings": ["One barrier is too near zero for this method to settle the type of alignment."]}, "run_times": ["r²SCAN+rVV10 relaxation of a free sheet in VASP, on 10×10 k-points, 2 runs (3 atoms): 247 to 259 s each on 16 vCPUs (AMD EPYC, Intel Xeon).", "r²SCAN and HSE06 bands of a free sheet in VASP, on 18×18 k-points, 2 runs (3 atoms): 279 to 421 s each on 16 vCPUs (AMD EPYC, Intel Xeon).", "r²SCAN bands of a free sheet with spin–orbit coupling in VASP, on 36×36 k-points, 2 runs (3 atoms): 406 to 435 s each on 16 vCPUs (Intel Xeon).", "r²SCAN+rVV10 search for the stack's spacing in VASP, on 3×3 k-points (42 atoms): 1,478 s on 16 vCPUs (AMD EPYC).", "r²SCAN+rVV10 relaxation of the stack in VASP, on 3×3 k-points (42 atoms): 1,395 s on 16 vCPUs (AMD EPYC).", "r²SCAN+rVV10 energy and dipole of the stack in VASP, on 3×3 k-points (42 atoms): 895 s on 16 vCPUs (AMD EPYC).", "r²SCAN+rVV10 energy and dipole of the stack's lower sheet in VASP, on 3×3 k-points (21 atoms): 363 s on 16 vCPUs (AMD EPYC).", "r²SCAN+rVV10 energy and dipole of the stack's upper sheet in VASP, on 3×3 k-points (21 atoms): 388 s on 16 vCPUs (AMD EPYC)."]}